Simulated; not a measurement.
{"formula": "Ba2GaSnP", "space_group": "P2_1/m", "property": "Seebeck coefficient against doping and temperature", "of": {"carriers": "electrons"}, "method": {"name": "Boltzmann equation at a constant relaxation time, on HSE06's bands with spin–orbit coupling, as our own script fitted them to its levels and r²SCAN's", "program": "The DFT code and BoltzTraP2 26.3.1", "known_error": "In our tests on five undoped semimetals at 300 K, it had the wrong sign in two, and missed the measured coefficients by 8 to 79 μV/K, while it gave another, Fe₂VAl, a false gap of about 1 eV. In later tests with the DFT code on ScAs and WSi₂, whose bands overlap by over 1 eV, it had the right signs, and missed their small coefficients by up to 7 μV/K. In our tests on 16 doped crystals with gaps under 1 eV in r²SCAN, it missed 66 measured coefficients by 20 μV/K in the median, and nine in ten by under 70. Our checks add no k-points between the lines that a note describes, so a value can occasionally be off by several times what they show, above all where many bands cross near an edge, as in a supercell."}, "notes": ["The undoped values hang on the gap, and the coefficient above all on the assumption that electrons and holes have the same relaxation time.", "Each mass is that of one parabolic band with as many electrons and the same conductivity or Seebeck coefficient. Those are of the electrons alone, and count the undoped crystal's own among them.", "The values without an axis are for grains of all orientations side by side. In so low a symmetry the axes are the conductivity's principal ones, which are found anew at each doping and temperature.", "While one sign of carrier conducts, the coefficient depends on how the relaxation time changes with energy, and not on its length. The second set of values has scattering in proportion to the density of states, which in doped crystals missed measurements by more, nearly always falling short, and sometimes had the wrong sign.", "The highest power factor is sought among the dopings of 10¹⁷ to 10²¹ per cm³ that give the coefficient the carriers' own sign, and leave the Fermi level within 0.5 eV of the gap.", "Doping only moves the Fermi level in the static crystal's bands, which is crude at 10²¹ per cm³. Phonon drag and polarons are left out, and whether the crystal can be so doped or so heated isn't calculated."], "caution": "Some of these results are doubtful; see the notes after them.", "values": {"net_doping_per_cm3": [1e+18, 1e+19, 1e+20, 1e+21], "seebeck_coefficient_microvolt_per_K": {"300 K": [-484, -341, -155, -35], "600 K": [57, -191, -224, -66], "900 K": [54, 2, -216, -94]}, "seebeck_coefficient_with_scattering_by_density_of_states_microvolt_per_K": {"300 K": [-224, -306, -126, -6], "600 K": [225, 119, -168, -31], "900 K": [162, 154, -52, -59]}, "seebeck_coefficient_by_axis_microvolt_per_K": {"best conducting": {"300 K": [-448, -345, -160, -46], "600 K": [149, -101, -233, -83], "900 K": [120, 76, -203, -113]}, "second": {"300 K": [-518, -334, -144, -14], "600 K": [-198, -332, -207, -34], "900 K": [-131, -189, -229, -56]}, "third": {"300 K": [-505, -361, -175, -38], "600 K": [-97, -252, -242, -64], "900 K": [-120, -132, -240, -88]}}, "conductivity_over_relaxation_time_1e18_per_ohm_m_s": {"300 K": [0.06, 0.56, 5.4, 40], "600 K": [0.73, 0.8, 4.9, 37], "900 K": [2.7, 2.6, 4.9, 34]}, "conductivity_over_relaxation_time_by_axis_1e18_per_ohm_m_s": {"best conducting": {"300 K": [0.086, 0.78, 7.6, 67], "600 K": [1.5, 1.4, 7.3, 64], "900 K": [6.0, 5.5, 8.0, 61]}, "second": {"300 K": [0.078, 0.75, 7.0, 37], "600 K": [0.45, 0.77, 5.7, 32], "900 K": [1.5, 1.6, 4.8, 28]}, "third": {"300 K": [0.017, 0.16, 1.6, 17], "600 K": [0.19, 0.25, 1.7, 15], "900 K": [0.69, 0.73, 1.7, 13]}}, "undoped_seebeck_coefficient_microvolt_per_K": {"300 K": 157, "600 K": 87, "900 K": 59}, "undoped_seebeck_coefficient_with_scattering_by_density_of_states_microvolt_per_K": {"300 K": 421, "600 K": 228, "900 K": 162}, "undoped_seebeck_coefficient_by_axis_microvolt_per_K": {"best conducting": {"300 K": 293, "600 K": 172, "900 K": 124}, "second": {"300 K": -250, "600 K": -157, "900 K": -123}, "third": {"300 K": -1, "600 K": -87, "900 K": -119}}, "undoped_conductivity_over_relaxation_time_1e18_per_ohm_m_s": {"300 K": 0.026, "600 K": 0.75, "900 K": 2.7}, "undoped_conductivity_over_relaxation_time_by_axis_1e18_per_ohm_m_s": {"best conducting": {"300 K": 0.056, "600 K": 1.6, "900 K": 6.0}, "second": {"300 K": 0.016, "600 K": 0.43, "900 K": 1.5}, "third": {"300 K": 0.0064, "600 K": 0.19, "900 K": 0.69}}, "undoped_carriers_of_each_sign_per_cm3": {"300 K": 1.4e+17, "600 K": 4.7e+18, "900 K": 2e+19}, "fermi_level_above_the_conduction_band_bottom_eV": {"300 K": [-0.1, -0.04, 0.03, 0.23], "600 K": [-0.17, -0.13, 0.0, 0.22], "900 K": [-0.19, -0.18, -0.06, 0.2]}, "conductivity_mass_in_electron_masses": {"300 K": [0.5, 0.5, 0.52, 0.7], "600 K": [0.56, 0.56, 0.58, 0.76], "900 K": [0.64, 0.64, 0.65, 0.83]}, "seebeck_mass_in_electron_masses": {"300 K": [1.4, 1.4, 1.4, 1.2], "600 K": [1.3, 1.3, 1.3, 1.1], "900 K": [1.3, 1.3, 1.2, 1.1]}, "highest_power_factor_over_relaxation_time_1e10_W_per_m_K2_s": {"300 K": 13, "600 K": 28, "900 K": 39}, "doping_at_that_power_factor_per_cm3": {"300 K": 1e+20, "600 K": 2e+20, "900 K": 4e+20}, "seebeck_coefficient_at_that_power_factor_microvolt_per_K": {"300 K": -155, "600 K": -158, "900 K": -157}, "gap_of_these_bands_eV": 0.25}, "structure": {"cell": {"a": 7.852, "b": 4.573, "c": 10.045, "beta": 107.56}, "sites": [["Ba", "2e", 0.1965, 0.25, 0.3975], ["Ba", "2e", 0.233, 0.25, 0.9675], ["Ga", "2e", 0.5208, 0.25, 0.7411], ["Sn", "2e", 0.6711, 0.25, 0.3001], ["P", "2e", 0.8254, 0.25, 0.8263]], "relaxed_in": "r²SCAN+rVV10", "starting_structure": "a calculated one from the Alexandria database"}, "ground_state": {"method": "r²SCAN+rVV10", "program": "dft", "energy_above_hull_meV_per_atom": 10, "magnetic_order": "none"}, "notes_on_the_results": {"notes": ["The bands are r²SCAN's, corrected by a fit to HSE06's own levels at 38 k-points. Near the edges the fit misses a point that is left out of it by about 2 meV, on average.", "The bands have a gap of 0.25 eV, against a gap of 0.04 eV in r²SCAN with spin–orbit coupling. HSE06 was made self-consistent on a thin k-mesh, which can widen a narrow gap by about 0.05 eV.", "Within 0.3 eV of their bottom, the conduction bands have minima at a point near k = (0.35, 0.45, −0.31) (4 valleys). Here k is in the reciprocal axes of the conventional cell. Valleys with a barrier of under 15 meV between them count as one. Where two bands cross, the interpolation can make the crossing look like a valley.", "The sums count the calculated bands' states within 1.2 eV of the band edges, with BoltzTraP2's limit on the Fermi function's argument (fd._FD_XMAX) set to 60. For the second set, our script finds the mean squared velocity at each energy in bins of 0.005 meV, on up to eight randomly shifted k-meshes.", "BoltzTraP2 interpolated the bands from 1,175 k-points that symmetry leaves distinct, and misses further points near the edges by about 1 meV. The crystal's lattice planes lie up to 9.6 Å apart, so each k-point near a band edge was put on a line of 12 across the zone, at right angles to those planes. As a check, the sums were repeated with lines of half as many, and with a Fourier series that is smoother from one line to the next, and on a coarser mesh of the interpolated bands, each time with other random shifts. That changes the given tables of Seebeck coefficients and conductivities by 2% or less, with a coefficient's size taken as at least 86 μV/K and at most 500.", "If the real crystal has a gap, even HSE06 may leave it too narrow or closed, since the structure was relaxed without one, which can move the bonds that set it.", "The undoped crystal's own electrons and holes change the coefficient by 10 μV/K or more up to 10¹⁸ per cm³ at 300 K, up to 10¹⁹ at 600 K and up to 10²⁰ at 900 K, and the second set's often at heavier doping and lower temperature too. Those values, of which some even have their sign reversed, hang on the gap, and on giving electrons and holes the same relaxation time.", "The remaining notes are on the crystal's structure and ground state.", "The ground state's bands, in r²SCAN+rVV10, touch or overlap only slightly, and that functional can close a real gap."]}, "run_times": {"this_property": ["r²SCAN single point (10 atoms, 32 k-points): 5 s on 4 vCPUs (AMD EPYC).", "r²SCAN single point (10 atoms, 270 k-points): 7 s on 16 vCPUs (AMD EPYC).", "r²SCAN single point with band energies, 3 runs (10 atoms, 140 k-points): from 8 s (bands at 15 k-points) to 30 s (bands at 201 k-points) on 16 vCPUs (Intel Xeon), summing to 51 s.", "r²SCAN single point with band energies (10 atoms, 140 k-points, bands at 9 k-points): 13 s on 4 vCPUs (AMD EPYC).", "r²SCAN+SOC single point with band energies, 8 runs (10 atoms, 144 k-points): from 23 s (bands at 9 k-points) to 2.1 min (bands at 87 k-points) on 16 vCPUs, summing to 6.6 min.", "Gaussian-process model of a hybrid's correction to the bands, 3 runs: 2 s each on 4 vCPUs (Intel Xeon), summing to 6 s.", "HSE06+SOC single point with band energies, 2 runs (10 atoms, 12 k-points, light settings): 76 s (bands at 14 k-points) and 1.7 min (bands at 18 k-points) on 16 vCPUs (AMD EPYC).", "r²SCAN+SOC single point with band energies, 6 runs (10 atoms, 144 k-points): from 53 s (bands at 115 k-points) to 3.6 min (bands at 116 k-points) on 16 vCPUs (Intel Xeon), summing to 12 min.", "BoltzTraP2, band interpolation and Boltzmann transport, 4 runs (10 atoms, 8 bands): from 18 s to 52 s (both of those: 1,175 irreducible k-points) on 4 vCPUs (AMD EPYC), summing to 2.4 min.", "BoltzTraP2, band interpolation and search for valleys (10 atoms, 8 bands, 490 irreducible k-points): 14 s on 4 vCPUs (AMD EPYC).", "Together these used 6.3 vCPU-hours."]}}